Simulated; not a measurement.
{"series": "Core levels after a step on hydroxylated α-Al₂O₃(0001), with 15.3 bridging OH per nm²: first MCl₄ binds at O–H and loses Cl as HCl; and in this step the grafted group loses Cl as HCl to another O–H", "what_changes": "the central atom M", "about": "These values are gathered from the members' own records, and the series may have further members that aren't given here. A pair of members is compared in the methods that have both. The methods disagree on it if two put it in opposite orders, each by more than any stated margin, and it's otherwise too close to tell if one is within that margin. Signs are counted likewise. A percentage is null where the mean size is within the margin. Agreement between methods doesn't show that they're right.", "quantities": [{"quantity": "Cl 2p3/2 binding energy from the clean face's vacuum level, in eV", "methods_and_checks": ["Plane-wave PAW DFT in VASP 6.6.1, as the difference of total energies with and without a core hole, corrected on a surface for the hole's periodic images. Each functional takes the same structure, which r²SCAN+rVV10 in our DFT code relaxed, mostly from a learned potential's proposal. Each element's binding energies are tied to one measured line, so the functionals' agreement on their size shows little, and it's their changes between members that test them. The runs have a frozen core, and on our test molecules r²SCAN's 2p shifts of Al, Si, P and S were on average 6 to 7% larger than all-electron PySCF's, by up to 0.6 eV, and some metals' were off by as large a share or more. A small shift whose initial- and final-state parts nearly cancel can be off by a larger one. A member with unlike atoms of an element gives the sort that its note names. Unless the quantity names an element, that atom can be of another element from one member to the next, as the one that binds comes first. Outside metals each face has its own zero, its vacuum level, so a change of binding energy between faces includes that of their potentials, and spectra wouldn't show it as it stands. Members can differ in their site and coverage, and their own records have the known errors."], "members": [{"member": "Hf", "note": "2p3/2 of Cl in Cl2Hf, bonded to Hf; its sort is unchecked against measurements", "r²SCAN": 202.67, "HSE06": 202.67, "PBEsol": 202.7}, {"member": "Si", "note": "2p3/2 of Cl in Cl2Si, bonded to Si; the mean of 1 at 202.64 and 1 at 203.40 in r²SCAN; its sort is unchecked against measurements", "r²SCAN": 203.02, "HSE06": 202.98, "PBEsol": 203.05}, {"member": "Ti", "note": "2p3/2 of Cl in Cl2Ti, bonded to Ti; its own record has a doubt; its sort is unchecked against measurements", "r²SCAN": 202.32, "HSE06": 202.35, "PBEsol": 202.36}, {"member": "Zr", "note": "2p3/2 of Cl in Cl2Zr, bonded to Zr; its own record has a doubt; its sort is unchecked against measurements", "r²SCAN": 202.58, "HSE06": 202.6, "PBEsol": 202.61}], "agreement": {"margin": 0.1, "all methods": {"on_each_member's_sign": {"agree": 4, "disagree": 0}, "on_each_pair's_order": {"agree": 5, "disagree": 0, "too_close_to_tell": 1}}, "HSE06 against r²SCAN": {"on_each_member's_sign": {"agree": 4, "disagree": 0}, "on_each_pair's_order": {"agree": 5, "disagree": 0, "too_close_to_tell": 1}, "mean_difference": 0.0025, "mean_absolute_difference_as_percent_of_the_mean_size": 0.0, "mean_absolute_difference_in_changes_between_members_as_percent_of_their_mean_size": 10.5}, "PBEsol against r²SCAN": {"on_each_member's_sign": {"agree": 4, "disagree": 0}, "on_each_pair's_order": {"agree": 5, "disagree": 0, "too_close_to_tell": 1}, "mean_difference": 0.0325, "mean_absolute_difference_as_percent_of_the_mean_size": 0.0, "mean_absolute_difference_in_changes_between_members_as_percent_of_their_mean_size": 1.4}}}, {"quantity": "shift from the substrate's own line, of a surface atom that the species has changed, in eV", "methods_and_checks": ["Plane-wave PAW DFT in VASP 6.6.1, as the difference of total energies with and without a core hole, corrected on a surface for the hole's periodic images. Each functional takes the same structure, which r²SCAN+rVV10 in our DFT code relaxed, mostly from a learned potential's proposal. Each element's binding energies are tied to one measured line, so the functionals' agreement on their size shows little, and it's their changes between members that test them. The runs have a frozen core, and on our test molecules r²SCAN's 2p shifts of Al, Si, P and S were on average 6 to 7% larger than all-electron PySCF's, by up to 0.6 eV, and some metals' were off by as large a share or more. A small shift whose initial- and final-state parts nearly cancel can be off by a larger one. A member with unlike atoms of an element gives the sort that its note names. Unless the quantity names an element, that atom can be of another element from one member to the next, as the one that binds comes first. Outside metals each face has its own zero, its vacuum level, so a change of binding energy between faces includes that of their potentials, and spectra wouldn't show it as it stands. Members can differ in their site and coverage, and their own records have the known errors."], "members": [{"member": "Hf", "note": "1s of surface O bonded to 2 Al, and to Hf of the species; the mean of 1 at 0.01 and 1 at 0.35 in r²SCAN; its sort is unchecked against measurements", "r²SCAN": 0.18, "HSE06": 0.2, "PBEsol": 0.19}, {"member": "Si", "note": "1s of surface O bonded to 2 Al, and to Si of the species; its sort is unchecked against measurements", "r²SCAN": 0.71, "HSE06": 0.71, "PBEsol": 0.67}, {"member": "Ti", "note": "1s of surface O bonded to 2 Al, and to Ti of the species; its own record has a doubt; its sort is unchecked against measurements", "r²SCAN": 0.08, "HSE06": 0.13, "PBEsol": 0.08}, {"member": "Zr", "note": "1s of surface O bonded to 2 Al, and to Zr of the species; its own record has a doubt; its sort is unchecked against measurements", "r²SCAN": -0.02, "HSE06": 0.0, "PBEsol": 0.0}], "agreement": {"margin": 0.1, "all methods": {"on_each_member's_sign": {"agree": 2, "disagree": 0, "too_close_to_tell": 2}, "on_each_pair's_order": {"agree": 4, "disagree": 0, "too_close_to_tell": 2}}, "HSE06 against r²SCAN": {"on_each_member's_sign": {"agree": 2, "disagree": 0, "too_close_to_tell": 2}, "on_each_pair's_order": {"agree": 4, "disagree": 0, "too_close_to_tell": 2}, "mean_difference": 0.0225, "mean_absolute_difference_as_percent_of_the_mean_size": 9.1, "mean_absolute_difference_in_changes_between_members_as_percent_of_their_mean_size": 6.6}, "PBEsol against r²SCAN": {"on_each_member's_sign": {"agree": 2, "disagree": 0, "too_close_to_tell": 2}, "on_each_pair's_order": {"agree": 4, "disagree": 0, "too_close_to_tell": 2}, "mean_difference": -0.0025, "mean_absolute_difference_as_percent_of_the_mean_size": 7.1, "mean_absolute_difference_in_changes_between_members_as_percent_of_their_mean_size": 8.3}}}]}